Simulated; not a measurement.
{"formula": "TaCoRuPt", "space_group": "Pmmm", "property": "electric field gradients and quadrupole couplings", "method": {"name": "r²SCAN", "program": "dft", "known_error": "These runs use the DFT code's usual PAW data, as the ground state did."}, "notes": ["The gradients are for atoms at rest. Vzz is the tensor's principal value of largest size. A coupling is the size of eQVzz/h, for the isotope's tabulated quadrupole moment Q (Stone, IAEA, INDC(NDS)-0833, 2021).", "Spin–orbit coupling is left out, which can move the gradients at and beside Ta and Pt. In our tests it moved some heavy elements' by next to nothing, and Bi's in Bi₂Se₃ by over half.", "We haven't compared a gradient at Pt with measurement, so the known error doesn't cover it.", "The gradients are those of the magnetic state, whose order, uneven filling of the orbitals or slight distortion can give a site a gradient or an asymmetry that the structure's symmetry forbids. Where it makes a site's atoms differ, the largest is given. An NQR line leaves out the hyperfine field of that order, which would split it.", "The remaining notes are on the crystal's structure and ground state.", "r²SCAN can give a metal moments that are too large, or that the real one lacks, and can choose the wrong order."], "caution": "Some of these results are doubtful; see the notes after them.", "structure": {"cell": {"a": 3.837, "b": 3.735, "c": 3.961}, "sites": [["Ta", "1a", 0, 0, 0], ["Co", "1d", 0.5, 0, 0.5], ["Ru", "1f", 0.5, 0.5, 0], ["Pt", "1g", 0, 0.5, 0.5]], "relaxed_in": "r²SCAN", "starting_structure": "a calculated one from the Alexandria database"}, "values": {"sites": {"Ta": {"Vzz_1e21_V_per_m2": -4.45, "asymmetry": 0.1, "isotope": "181Ta", "quadrupole_coupling_size_MHz": 341, "highest_NQR_line_MHz": 73.0}, "Co": {"Vzz_1e21_V_per_m2": 3.01, "asymmetry": 0.86, "isotope": "59Co", "quadrupole_coupling_size_MHz": 30.6, "highest_NQR_line_MHz": 6.03}, "Ru": {"Vzz_1e21_V_per_m2": 6.14, "asymmetry": 0.67, "isotope": "101Ru", "quadrupole_coupling_size_MHz": 68.2, "highest_NQR_line_MHz": 19.1}, "Pt": {"Vzz_1e21_V_per_m2": 14.5, "asymmetry": 0.24, "Vzz_axis": "along b"}}}, "ground_state": {"method": "r²SCAN", "program": "dft", "energy_above_hull_meV_per_atom": null, "magnetic_order": "antiferromagnetic"}, "notes_on_the_results": {"notes": ["By Löwdin's projections in the DFT code, Pt's d orbitals hold 8.85 electrons, and dxy + dx²−y² − (dxz + dyz)/2 − dz² is 0.00, with z along the axis of Vzz. These counts move charge from anions to cations, so they compare only between sites with like neighbours, and to about 0.03 electron. A positive imbalance makes Vzz more positive, but uneven p orbitals, which aren't counted, often outweigh it.", "The gradient at Pt is what is left of large parts that cancel.", "At Ta, Co and Ru, a coarser mesh of k-points may change the gradient by up to a quarter, or by 0.04 × 10²¹ V/m² where it is small.", "Where the asymmetry is near 1, Vzz's sign and axis say little.", "The remaining notes are on the crystal's structure and ground state.", "We don't give the energy above the hull, which is in doubt."]}, "run_times": {"this_property": ["r²SCAN single point with electric field gradients (8 atoms, 3,388 k-points, spin-polarised): 95 s on 16 vCPUs (Intel Xeon).", "r²SCAN single point with electric field gradients on a coarser k-mesh as a check (8 atoms, 1,620 k-points, spin-polarised): 48 s on 16 vCPUs (Intel Xeon).", "r²SCAN single point (8 atoms, 1,872 k-points, spin-polarised): 1.7 min on 16 vCPUs (AMD EPYC).", "Together these used 66 vCPU-minutes."]}}